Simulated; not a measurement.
{"formula": "HfVO4", "space_group": "P2/c", "property": "electronic permittivity and Born charges", "method": {"name": "HSE06 perturbation theory, with the ions held, on the structure from r²SCAN+U (U = 1 eV on V), in its magnetic order", "program": "dft", "known_error": "In our tests of HSE06 on 15 magnetic insulators, beside four in which it gave no value or didn't finish, the electronic permittivity was typically 6% from the measured one, and no crystal's mean error was much over 10%, except in two compounds of Eu, whose values were 20 and 51% too high."}, "notes": ["The indices and the reflectance, at normal incidence, hold well below the gap and above the vibrations, and the polarisability is by Clausius and Mossotti's relation. A single permittivity is a mean over directions, and the single index and the reflectance follow from the mean electronic permittivity. The principal indices are listed lowest first, and the birefringence is their spread.", "Tensors have x along a and y in the plane of a and b, and a Born tensor is that of the atom at its site's listed position, with a row for each direction of the field. An element's sites are numbered in the structure's order.", "The structure's stability wasn't tested in HSE06.", "The values leave out spin–orbit coupling.", "The remaining notes are on the crystal's structure and ground state.", "r²SCAN+U can choose the wrong magnetic order, or give one to a crystal that really has none.", "A U can give moments to a compound with one d electron that really has none, as it does the metal SrVO₃, and VO₂, whose ions really pair."], "caution": "Some of these results are doubtful; see the notes after them.", "structure": {"cell": {"a": 4.852, "b": 5.116, "c": 5.002, "beta": 96.78}, "sites": [["Hf", "2e", 0, 0.2389, 0.25], ["V", "2f", 0.5, 0.6985, 0.25], ["O", "4g", 0.2365, 0.0789, 0.5948], ["O", "4g", 0.2527, 0.4359, 0.9822]], "relaxed_in": "r²SCAN+U (U = 1 eV on V)", "starting_structure": "a calculated one from the Alexandria database"}, "values": {"electronic_permittivity": 5.36, "refractive_index": 2.31, "principal_refractive_indices": [2.257, 2.277, 2.407], "birefringence": 0.15, "reflectance_below_the_gap": 0.157, "electronic_polarisability_Å3_per_formula_unit": 8.72, "electronic_permittivity_tensor": [[5.68, 0, 0.24], [0, 5.09, 0], [0.24, 0, 5.3]], "born_charges_e": [{"site": "Hf", "mean": 5.56, "tensor": [[5.86, 0, 0.09], [0, 5.19, 0], [0.2, 0, 5.64]]}, {"site": "V", "mean": 4.9, "tensor": [[5.3, 0, 0.38], [0, 4.55, 0], [0.45, 0, 4.84]]}, {"site": "O1", "mean": -2.66, "tensor": [[-2.8, -1.14, -0.9], [-1.14, -2.65, -0.09], [-1.04, -0.13, -2.54]]}, {"site": "O2", "mean": -2.57, "tensor": [[-2.79, 0.11, 0.67], [0.23, -2.22, -0.14], [0.72, -0.07, -2.7]]}]}, "ground_state": {"method": "r²SCAN+U", "program": "dft", "energy_above_hull_meV_per_atom": 13, "magnetic_order": "antiferromagnetic"}, "notes_on_the_results": {"notes": ["Where the gap without exact exchange is narrow or closed, as it is here, HSE06's electronic permittivity can be far off."]}, "run_times": {"this_property": ["HSE06 single point (24 atoms, 36 k-points, spin-polarised): 6.3 min on 16 vCPUs (AMD EPYC).", "HSE06 DFPT permittivity and Born charges with their ground state (24 atoms, 36 k-points, further k-points of its own for the field's response, spin-polarised): 8.5 min on 32 vCPUs (AMD EPYC).", "Together these used 6.2 vCPU-hours."]}}